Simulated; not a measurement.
{"formula": "NaAg2SnF8", "space_group": "P2/m", "property": "Bader charges", "method": {"name": "r²SCAN+rVV10, with Bader's analysis of the density", "program": "our DFT code", "known_error": "In our tests on over 100 crystals, our DFT code's and VASP's mean charges of an element differed by 0.01 e in the median, and by about 0.3 e at most, in perchlorates, where our DFT code's match a calculation with all the electrons."}, "notes": ["Sites are numbered by element in the order of the structure's list, and are given only where an element's atoms differ by 0.05 e or more.", "A Bader charge is not an oxidation state: in a salt it's usually smaller, and in an alloy it also counts how the atoms share the space.", "Our own script averages the atoms' charges, and gives any maximum of the density on a bond between two like atoms of a non-metal or metalloid to those atoms.", "The values leave out spin–orbit coupling.", "The remaining notes are on the crystal's structure and ground state.", "r²SCAN+rVV10 can choose the wrong magnetic order, or give one to a crystal that really has none."], "caution": "The crystal's structure or ground state is in some doubt; see the notes after the results.", "structure": {"cell": {"a": 4.796, "b": 7.002, "c": 5.258, "beta": 96.38}, "sites": [["Na", "1a", 0, 0, 0], ["Ag", "2l", 0.5, 0.2464, 0.5], ["Sn", "1b", 0, 0.5, 0], ["F", "2m", 0.3851, 0, 0.2637], ["F", "2n", 0.364, 0.5, 0.2301], ["F", "4o", 0.1212, 0.2929, 0.7858]], "relaxed_in": "r²SCAN+rVV10", "starting_structure": "a calculated one from the Alexandria database"}, "values": {"mean_charges_e": {"Na": 0.91, "Ag": 1.06, "Sn": 2.82, "F": -0.73}, "charges_of_unlike_sites_e": {"F1": -0.68, "F2": -0.73, "F3": -0.76}, "mean_basin_volumes_Å3": {"Na": 8.8, "Ag": 17.5, "Sn": 9.3, "F": 15.1}}, "ground_state": {"method": "r²SCAN+rVV10", "program": "our DFT code", "energy_above_hull_meV_per_atom": 51, "magnetic_order": "antiferromagnetic"}, "notes_on_the_results": {"notes": ["The remaining notes are on the crystal's structure and ground state.", "The crystal's relaxation moved far from the starting structure.", "Where a spin is spread over several atoms, as here, the gap in r²SCAN+rVV10 was typically about half of HSE06's in our tests."]}, "run_times": {"this_property": ["Our DFT code, r²SCAN+rVV10 single point with Bader charges (24 atoms, 128 k-points, spin-polarised): 42 s on 16 vCPUs (Intel Xeon)."]}}